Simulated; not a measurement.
{"formula": "Y4PdGe3", "space_group": "Pmm2", "property": "band gap", "method": {"name": "HSE06, without phonons or spin–orbit coupling", "program": "dft", "known_error": "In our tests HSE06 closed several narrow gaps, of up to 0.3 eV, and an optical one of 0.75 eV. A zero can also be false where the real crystal has a lower symmetry."}, "structure": {"cell": {"a": 4.062, "b": 4.169, "c": 10.841}, "sites": [["Y", "1a", 0, 0, 0], ["Y", "1b", 0, 0.5, 0.4973], ["Y", "1c", 0.5, 0, 0.7211], ["Y", "1d", 0.5, 0.5, 0.225], ["Pd", "1a", 0, 0, 0.2778], ["Ge", "1b", 0, 0.5, 0.7752], ["Ge", "1c", 0.5, 0, 0.4454], ["Ge", "1d", 0.5, 0.5, 0.9414]], "relaxed_in": "r²SCAN", "starting_structure": "a calculated one from the Alexandria database"}, "values": {"band_gap_eV": 0.0}, "ground_state": {"method": "r²SCAN", "program": "dft", "energy_above_hull_meV_per_atom": 70, "band_gap_eV": 0.0, "magnetic_order": "none"}, "run_times": {"this_property": ["HSE06 single point with band energies (8 atoms, 96 k-points, bands at 9 k-points): 32 s on 16 vCPUs (AMD EPYC)."]}}